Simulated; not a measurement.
{"formula": "KPaSe2S", "space_group": "P4/mmm", "property": "effective masses", "method": {"name": "r²SCAN+rVV10 without spin–orbit coupling or phonons, as the bare bands' conductivity masses, averaged over each edge's carriers at 300 K", "program": "The DFT code and BoltzTraP2 26.3.1"}, "notes": ["A carrier's mass is the harmonic mean over directions.", "The distance to the next band is the least at one k-point, among the states within 0.1 eV of the edge.", "In reality an actinide's 5f bands are much changed by spin–orbit coupling and by correlation, which are left out, so the figures for any edge that is made of them are only a rough guide.", "The remaining notes are on the crystal's structure and ground state.", "Few compounds of Pa have been made, so a missing competing phase is likelier than usual.", "With spin–orbit coupling a gap in r²SCAN+rVV10 is usually too narrow, so it needn't be nearer the real one than the gap without."], "caution": "Some of these results are doubtful; see the notes after them.", "structure": {"cell": {"a": 5.477, "c": 5.19}, "sites": [["K", "1a", 0, 0, 0], ["Pa", "1d", 0.5, 0.5, 0.5], ["Se", "2e", 0, 0.5, 0.5], ["S", "1c", 0.5, 0.5, 0]], "relaxed_in": "r²SCAN+rVV10", "starting_structure": "a calculated one from the Alexandria database"}, "values": {"electron_mass_mₑ": 4.7, "electron_masses_by_direction_mₑ": {"in the ab plane": 5.8, "along c": 3.4}, "electron_density_of_states_mass_mₑ": 6.8, "effective_density_of_conduction_states_at_300_K_per_cm3": 4.5e+20, "conduction_bottom_at": "A", "distance_to_the_next_conduction_band_eV": 0.0, "hole_mass_mₑ": 0.48, "hole_masses_by_direction_mₑ": {"in the ab plane": 0.32, "along c": 27}, "hole_density_of_states_mass_mₑ": 1.2, "effective_density_of_valence_states_at_300_K_per_cm3": 3.2e+19, "valence_top_at": "A", "distance_to_the_next_valence_band_eV": 0.11}, "ground_state": {"method": "r²SCAN+rVV10", "program": "dft", "energy_above_hull_meV_per_atom": 39, "magnetic_order": "none"}, "notes_on_the_results": {"notes": ["The remaining notes are on the crystal's structure and ground state.", "At its size, the gap in r²SCAN+rVV10 is typically 20 to 40% too narrow, by our tests, and can be under half the real one."], "on_the_method": {"known_error": "We have no test on bands as narrow as its electrons', whose masses depend strongly on the functional, and whose real carriers often hop as small polarons."}}, "run_times": {"this_property": ["r²SCAN+rVV10 single point with band energies (5 atoms, 54 k-points, bands at 45 k-points): 7 s on 4 vCPUs (Intel Xeon).", "r²SCAN+rVV10 single point with band energies, 5 runs (5 atoms, 54 k-points): from 6 s (bands at 253 k-points) to 8 s (bands at 320 k-points) on 16 vCPUs (Intel Xeon), summing to 36 s.", "BoltzTraP2, band interpolation and Boltzmann transport (5 atoms, 10 bands, 737 irreducible k-points): 27 s on 4 vCPUs (Intel Xeon).", "Together these used 12 vCPU-minutes."]}}